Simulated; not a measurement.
{"property": "binding of a point defect to a dislocation", "host": "AlSb", "host_structure": "zinc-blende", "dislocation": "90° Shockley partial", "burgers_vector": "1/6⟨112⟩, 2.52 Å long", "line": "⟨110⟩", "glide_plane": "{111}", "core": "Al core", "form": "glide set, with the double-period reconstruction", "defect": "As in place of Sb", "series": ["Substitutes for Sb, and its vacancy, at the 90° Shockley partial (Al core; double period) in AlSb, by defect", "As in place of Sb at the dislocations of AlSb, by dislocation"], "definition": "The defect's energy in the perfect crystal less that at its best place found at the core, each over the same cell without it, so that a positive value means attraction. The defect is defined by the atoms added and removed, and may take any shape. The main value has the Fermi level at the middle of each method's own gap, and on each side the charge that HSE06 makes stable there, among those found. The cores' own bands keep their filling.", "cell": "A periodic cell of 576 atoms, 17.5 Å long along the line, has two straight dislocations of opposite sign, joined by a ribbon of intrinsic stacking fault. Each lies 21 Å from the nearest other, and the cell was strained to cancel its mean stress, except along the line. The two cores are chemically unlike, and can carry opposite charges, which shifts each one's electrostatic potential. One dislocation takes the defect.", "method": "Plane-wave PAW DFT in our DFT code, at 0 K, with no vibrations or spin–orbit coupling. Every run has a cutoff of 330 eV (the middle of its fade, and below the program's default for many elements), with our DFT code's larger frozen core for Sb, and Gaussian smearing of 0.01 eV. r²SCAN relaxed the structures, at its own lattice. The values in HSE06 and a dielectric-dependent r²SCAN hybrid (9.7% exact exchange, which is 1/ε∞ in r²SCAN) are single points on those. Each supercell's energy follows our DFT code's search for lower electronic states, magnetic ones included. The reference is a perfect supercell of 576 atoms with the same length along the line. Forces are under 0.02 eV/Å, at the k-point (¼, ¼, ¼). Charged cells have Kumagai and Oba's correction, with r²SCAN's static permittivity (a mean of 11.6), and the two cells are aligned by the potential at the atoms farthest from the cores. A charge counts only where our own test finds its carriers bound to the defect, and not spread through the cell or along a core. A carrier that only a hybrid's own relaxation would trap is missed.", "search": "At the core the learned potential PET-MAD made 64 relaxations, from unlike sites and from random leaps. At each charge of the main search another learned potential relaxed 44 starts. DFT relaxed 23 structures: the lowest of those and some sites picked for their strain or bonding, and at other charges its own lowest and some with a bond opened. The perfect crystal was searched likewise, with 3 in DFT.", "known_errors": "This kind of calculation missed its small check against measurements. In Si, r²SCAN binds neutral O 44% and neutral B 90% more strongly than measured, and neutral Au 53% more weakly, though measurements average over sites. A weaker check of sites, mostly against images of nitride alloys, passed with 9 of 10: in eight cases in GaN, AlN and diamond (four from one experiment) r²SCAN puts the solute on the observed side of the core, as its size alone would, and in GaN it picks the dislocation that gathers more Al, but not the one that gathers more Mg. Binding energies in other hosts, and the charge levels, are unchecked. In 15 repeats, a cell with 1.8 times the atoms changed r²SCAN's binding by 0.025 eV (3%) on average, and by up to 0.08 eV (20%) for a charged dopant in GaAs. In 5, a longer line changed it by 0.016 eV (1%) on average. In 29 random cases, two searches from different seeds, one twice as wide and neither with exchanges of atoms, gave main values within 0.05 eV in 25. For a vacancy and an interstitial in SiC they differed by 0.6 and 0.7 eV (19 and 66%). In 6 cases the energy at some charge differed by over 0.1 eV, so the other charges and the levels are less sure. On 67 bindings in 14 semiconductors, r²SCAN in VASP differed by 0.024 eV (2%) on average, and at most by 0.18 eV (43%), for Cu in InP. That leaves out five in which VASP ended in another spin state, and those in which it gave no value. In 58 tests of r²SCAN, PBEsol and RPBE on small cells, these settings gave forces within 0.5% of those at 600 eV with the default cores.", "charge": {"at_the_core": 0, "in_the_perfect_crystal": 0}, "binding_energy_eV": {"r²SCAN": 0.19, "HSE06": 0.19, "dielectric-dependent r²SCAN hybrid": 0.2}, "by_charge": {"+3": {"r²SCAN at the core": "4 Al at 2.47–2.51 Å, 1.0 μB, but not stable while the clean core is neutral, so the core itself may hold these carriers", "r²SCAN in the perfect crystal": "not calculated"}, "+2": {"r²SCAN at the core": "4 Al at 2.47–2.51 Å, 0.0 μB, but not stable while the clean core is neutral, so the core itself may hold these carriers", "r²SCAN in the perfect crystal": "leaves holes in a band"}, "+1": {"r²SCAN at the core": "4 Al at 2.47–2.52 Å, 1.0 μB, but not stable while the clean core is neutral, so the core itself may hold these carriers", "r²SCAN in the perfect crystal": "not calculated"}, "0": {"r²SCAN at the core": "4 Al at 2.46–2.50 Å, 0.0 μB", "r²SCAN in the perfect crystal": "4 Al at 2.52 Å, 0.0 μB", "binding_eV": {"r²SCAN": 0.19, "HSE06": 0.19}}, "−2": {"r²SCAN at the core": "changes the other dislocation's bonds, probably by passing carriers to it", "r²SCAN in the perfect crystal": "leaves electrons in a band"}}, "charge_levels": {"about": "Transitions between the charges that count, in eV above the perfect crystal's valence edge, so with no shallow, hydrogen-like ones. HSE06 has only the charges that r²SCAN makes stable, or nearly so, in or near its gap, at the core or in the crystal. The core's are given only within the window in which the clean core stays neutral, as judged by the clean array's bands and by opening a bond to trap two carriers.", "r²SCAN": {"crystal's_gap": 1.52, "in_the_perfect_crystal": "none found", "window": [0.31, 0.85], "at_the_core": "none found", "binding_eV_with_the_Fermi_level_at_the_window's_ends": [0.19, 0.19]}, "HSE06": {"crystal's_gap": 1.79, "in_the_perfect_crystal": "none found", "window": [0.37, 1.15], "at_the_core": "none found", "binding_eV_with_the_Fermi_level_at_the_window's_ends": [0.2, 0.19]}}, "by_place": {"about": "r²SCAN's binding at each unlike place that it relaxed, with the charge 0 there and in the perfect crystal.", "columns": ["x from the core's middle (Å)", "y", "the clean site's volume (% over the crystal's)", "nearest atoms", "binding (eV)"], "rows": [[3.6, 3.0, -3.3, "4 Al at 2.46–2.50 Å", 0.19], [-3.7, 3.0, -2.5, "4 Al at 2.47–2.52 Å", 0.19], [4.6, -0.8, -2.9, "4 Al at 2.49–2.52 Å", 0.12], [12.5, 10.0, 0.1, "4 Al at 2.52 Å", 0.0, "between the dislocations"], [0.8, -0.7, 2.0, "4 Al at 2.49–2.59 Å", -0.03], [-2.5, -4.2, 7.0, "4 Al at 2.55–2.67 Å", -0.36]]}, "structures_in_r²SCAN": {"about": "Of the main states. Atoms are given in Å from the guest, with z along the line, and at the core y normal to {111}. The crystal's nearest neighbours are 2.68 Å apart. A Löwdin charge depends on its basis, and suits only a comparison of the two places.", "clean_core": {"period_ang": 8.74, "in_8.74_ang_of_line": {"rings_of_3_4_5_or_7_atoms": {"5": 4, "7": 8}, "atoms_without_their_four_usual_neighbours": {"Al bonded to 1 Al and 3 Sb": 4}}, "shortest_and_longest_bonds_ang": {"Al–Sb": [2.62, 2.8], "Al–Al": [2.6, 2.6]}, "least_and_greatest_bond_angle_deg": [91, 136]}, "at_the_core": {"ang_from_the_core's_middle": 4.7, "side": "the extra half-plane's (compressed)", "clean_site's_Voronoi_volume_percent_over_the_crystal's": -3.3, "clean_site's_neighbours": {"Al": 4}, "nearest_atoms": "4 Al at 2.46–2.50 Å", "ang_off_its_site": 0.02, "host_atoms_that_moved_over_0.3_bonds": 0, "Lowdin_charge_e": -0.29, "moment_added_to_the_cell_muB": 0.0, "atoms": ["As 0.00 0.00 0.00", "Al 2.34 0.76 0.00", "Al -1.17 0.83 2.03", "Al -1.15 0.71 -2.10", "Al -0.50 -2.44 0.30", "Al -2.87 -2.57 1.38", "Sb 0.59 -3.60 -1.96", "Sb -3.65 -0.07 2.04", "Sb 3.60 -0.16 -2.16", "Sb -1.17 3.39 -2.18", "Sb 3.63 -0.16 2.16", "Sb -1.15 3.48 2.16", "Sb 2.55 3.42 0.01", "Sb -0.07 -0.16 4.27", "Sb -3.66 -0.12 -2.28", "Sb -0.08 -0.16 -4.38", "Sb 0.91 -3.68 2.22", "Al 3.21 -2.82 -2.12"]}, "in_the_perfect_crystal": {"nearest_atoms": "4 Al at 2.52 Å", "ang_off_its_site": 0.0, "host_atoms_that_moved_over_0.3_bonds": 0, "Lowdin_charge_e": -0.29, "moment_added_to_the_cell_muB": 0.0, "relaxation_volume_from_the_cell's_pressure_ang3": -14.6, "atoms": ["As 0.00 0.00 0.00", "Al 0.00 -2.52 0.00", "Al 2.37 0.84 0.00", "Al -1.19 0.84 -2.06", "Al -1.19 0.84 2.06", "Sb -1.25 3.53 -2.16", "Sb -1.25 3.53 2.16", "Sb -3.74 0.00 2.16", "Sb -3.74 0.00 -2.16", "Sb 1.25 -3.53 2.16", "Sb 3.74 0.00 2.16", "Sb -2.49 -3.53 0.00", "Sb 2.50 3.53 0.00", "Sb 1.25 -3.53 -2.16", "Sb 3.74 0.00 -2.16", "Sb 0.00 0.00 -4.33", "Sb 0.00 0.00 4.33"]}}, "run_times": ["r²SCAN relaxation of the host alone in the dipole's cell, with a search for lower electronic states, in our DFT code (576 atoms): 659 s on 32 vCPUs (AMD EPYC).", "a search of a defect's sites and shapes, with the learned potential PET-MAD, 2 runs (576 atoms): 162 to 276 s each on 16 vCPUs (AMD EPYC, AMD EPYC 9755).", "r²SCAN relaxation of the defect in the dipole's cell, with a search for lower electronic states, in our DFT code, 23 runs (576 atoms): 38 to 292 s each on one H100.", "relaxations with a learned potential, and not DFT, 8 runs (576 atoms): 4 to 8 s each on one shared H100.", "HSE06 single point of the defect in the dipole's cell, with a search for lower electronic states, in our DFT code, 4 runs (576 atoms): 73 to 164 s each on one H100.", "HSE06 single point of the host alone in the dipole's cell, with a search for lower electronic states, in our DFT code (576 atoms): 63 s on one H100.", "r²SCAN relaxation of carriers that the clean core traps, in the dipole's cell, with a search for lower electronic states, in our DFT code, 2 runs (576 atoms): 35 to 84 s each on one H100.", "HSE06 single point of carriers that the clean core traps, in the dipole's cell, with a search for lower electronic states, in our DFT code (576 atoms): 69 s on one H100.", "dielectric-dependent r²SCAN hybrid single point of the defect in the dipole's cell, with a search for lower electronic states, in our DFT code (576 atoms): 104 s on one H100.", "dielectric-dependent r²SCAN hybrid single point of the host alone in the dipole's cell, with a search for lower electronic states, in our DFT code (576 atoms): 90 s on one H100.", "r²SCAN relaxation of the host alone in the perfect supercell, with a search for lower electronic states, in our DFT code (576 atoms): 31 s on one H100.", "r²SCAN relaxation of the defect in the perfect supercell, with a search for lower electronic states, in our DFT code, 3 runs (576 atoms): 38 to 46 s each on one H100.", "HSE06 single point of the defect in the perfect supercell, with a search for lower electronic states, in our DFT code (576 atoms): 77 s on one H100.", "HSE06 single point of the host alone in the perfect supercell, with a search for lower electronic states, in our DFT code (576 atoms): 67 s on one H100.", "dielectric-dependent r²SCAN hybrid single point of the defect in the perfect supercell, with a search for lower electronic states, in our DFT code (576 atoms): 111 s on one H100.", "dielectric-dependent r²SCAN hybrid single point of the host alone in the perfect supercell, with a search for lower electronic states, in our DFT code (576 atoms): 93 s on one H100."]}